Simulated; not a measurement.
{"material": "amorphous B₆₀N₄₀ at 2.518 g/cm³", "nominal_atomic_percent": {"B": 60.0, "N": 40.0}, "how_its_cells_were_made": "Learned potentials (NEPs) cooled 6 melts of about 100 atoms (starting temperature 3900 to 4500 K) at 8.6 to 35 K/ps, at the stated density. Of several coolings of each, the amorphous one of lowest energy was annealed by the learned potential PET-MAD. The amorphous ones were 5 from NEP89. VASP, in r²SCAN+rVV10 without spin, then relaxed each glass's atoms at 0 K. Springs hindered gas molecules from forming while it was hot. The density is an input. So fast a quench leaves far more dangling bonds than a real film has, and the composition may really crystallise or unmix.", "remarks": ["Some of these results are doubtful; see the notes after them."], "cell": "Number 1 of 5. One cell's values scatter about the glass's.", "atoms_in_the_cell": {"B": 60, "N": 40}, "structure": {"method": "A learned potential's quench, last relaxed in r²SCAN+rVV10 by our DFT code.", "cubic_cell_side_angstrom": 9.272, "positions_angstrom": {"B": [[8.2, 9.07, 9.27], [2.78, 1.99, 2.86], [7.64, 5.56, 3.16], [0.37, 2.56, 2.6], [1.4, 2.91, 4.93], [2.18, 6.89, 5.25], [6.26, 7.92, 3.6], [8.36, 8.85, 2.5], [4.93, 1.51, 3.28], [3.6, 5.22, 4.34], [8.85, 7.36, 4.1], [7.72, 0.23, 6.89], [3.99, 1.89, 5.52], [8.34, 3.01, 3.97], [2.77, 7.82, 1.56], [0.99, 7.97, 4.69], [4.76, 4.14, 6.45], [3.96, 8.71, 2.44], [5.21, 5.45, 2.49], [5.86, 8.77, 8.22], [2.61, 0.65, 4.51], [3.1, 6.12, 7.4], [5.86, 5.9, 4.96], [4.73, 5.01, 8.94], [4.95, 2.46, 1.8], [4.52, 1.11, 0.01], [3.26, 7.16, 0.15], [0.79, 2.59, 0.73], [1.36, 4.28, 8.34], [0.9, 0.67, 7.61], [0.68, 3.28, 6.41], [6.7, 5.49, 7.42], [7.65, 2.93, 1.37], [1.51, 9.1, 1.27], [8.2, 3.18, 8.37], [8.83, 6.36, 8.3], [1.46, 1.49, 1.93], [0.64, 0.25, 2.85], [8.94, 1.98, 5.88], [2.55, 0.53, 7.29], [0.89, 7.53, 6.55], [5.82, 8.43, 5.86], [2.98, 3.56, 0.85], [0.65, 9.14, 9.06], [1.66, 8.37, 7.79], [3.73, 2.64, 8.0], [1.85, 4.57, 6.04], [8.32, 5.98, 5.77], [3.67, 8.45, 6.66], [0.87, 5.13, 3.77], [5.18, 2.66, 0.06], [6.16, 3.57, 1.02], [6.13, 8.89, 1.34], [1.72, 1.21, 0.19], [2.6, 6.32, 2.35], [6.58, 1.54, 5.15], [0.21, 5.96, 1.45], [1.52, 7.65, 0.1], [7.1, 5.56, 0.69], [6.46, 3.34, 8.41]], "N": [[6.27, 5.49, 3.49], [2.61, 2.23, 4.49], [5.63, 4.56, 7.69], [1.34, 9.25, 4.11], [5.44, 8.41, 2.51], [5.67, 5.15, 1.01], [3.3, 0.46, 5.89], [2.18, 5.0, 7.33], [3.16, 1.33, 8.54], [7.73, 8.04, 3.51], [5.27, 9.17, 0.2], [6.78, 0.3, 5.8], [5.25, 1.87, 4.62], [8.62, 2.67, 0.34], [3.98, 3.67, 9.05], [6.98, 5.73, 6.04], [0.49, 6.53, 0.14], [3.66, 0.66, 3.21], [3.81, 5.65, 2.98], [1.25, 5.73, 2.46], [7.33, 8.9, 8.12], [7.5, 5.87, 8.58], [0.14, 3.7, 7.61], [7.57, 9.0, 1.29], [4.64, 4.99, 5.32], [4.06, 2.88, 6.63], [5.09, 8.39, 7.11], [8.16, 2.65, 2.64], [1.65, 3.8, 0.36], [0.55, 3.51, 3.87], [8.73, 5.82, 4.26], [7.8, 2.41, 5.12], [9.18, 6.53, 6.84], [3.89, 6.22, 8.63], [5.66, 7.47, 4.84], [8.99, 0.93, 6.78], [8.09, 5.63, 1.77], [2.08, 5.35, 4.82], [3.13, 7.08, 6.3], [3.54, 2.97, 2.01]]}}, "density": {"method": "It's an input.", "g_per_cm3": 2.52}, "pressure": {"method": "The static pressure at that density, in r²SCAN+rVV10 by our DFT code.", "known_error": "It was within 1.5 GPa of VASP's in 19 films. It depends on the quench, and isn't a prediction of a deposited film's stress.", "gpa": -0.4}, "thermal_conductivity": {"method": "Calculated by the harmonic theory of Allen and Feldman, in r²SCAN+rVV10 without spin, by our plane-wave PAW DFT code. That relaxed the cell's atoms again at its volume, to 0.003 eV/Å, and found its force constants by perturbation theory, at 500 eV and the k-point (¼, ¼, ¼). They were interpolated to 4×4×4 wavevectors. The long-ranged forces of the Born charges are left out in this cell, and the levels there are smeared by 0.05 eV. A mode's diffusivity sums its couplings to the others by the heat flux, and we gave that sum's delta function a Gaussian's standard deviation of 2.3 meV, which is four spacings of the lower half of the modes. The modes have Bose–Einstein statistics, and the structure is frozen at every temperature. Anharmonicity, the long free paths of sound waves, any electrons' heat and a film's interfaces are left out.", "known_error": "It failed its check, and can read far too low. For 17 films of silicon nitride, silicon and carbon at room temperature, it gave a median 0.7 of the measured value, and 0.4 to 1.0 for eight in ten. It told them apart no better than one constant does. Hydrogenated silicon came out at a third of the measured value, and a bulk diamond-like carbon at under a tenth. Three carbon films read 0.8 to 1.5 at room temperature, and 0.4 to 0.9 at 100 K.", "cautions": ["Some of these results are doubtful; see the notes after them."], "at_300_k_w_per_m_k": 1.85, "along_x_y_and_z_at_300_k_w_per_m_k": [2.11, 1.17, 2.28], "by_temperature_w_per_m_k": {"100 K": 0.485, "150 K": 0.875, "200 K": 1.25, "250 K": 1.58, "300 K": 1.85, "400 K": 2.24, "500 K": 2.49, "600 K": 2.66}, "notes_on_the_results": {"cautions": ["In this cell, halving or doubling the Gaussian changes the value at 100 K by 28%.", "Its response to a field was very uneven, or off by over 10% by the program's estimate, so it was run again without the field."]}}, "notes_on_the_results": {"remarks": ["1 of the 6 melts ended with crystallites or stacked layers, and is left out."]}, "run_times": ["r²SCAN+rVV10 relaxation, perturbation theory with a field and Allen–Feldman sums in our DFT code (100 atoms): 391 s on 16 vCPUs (AMD EPYC).", "r²SCAN+rVV10 relaxation, perturbation theory and Allen–Feldman sums in our DFT code (100 atoms): 270 s on 16 vCPUs (AMD EPYC)."]}